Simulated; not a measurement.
{"formula": "Li(H2SO4)3(HSO4)", "space_group": "P1", "property": "orbital make-up of the electronic states", "method": {"name": "r²SCAN+rVV10, with Löwdin's projections of the states", "program": "our DFT code", "known_error": "In our tests on 61 crystals, our DFT code and VASP agreed within 0.05 eV on a centre and 1 point on a share nine times in ten, but another choice of orbitals often changes a share by 10 to 60% of itself, and typically moves a centre by 0.1 eV, or by 0.3 for an early metal's d and 0.7 for a metal's p."}, "notes": ["Our DFT code projects the states on free atoms' orbitals, made orthogonal by Löwdin's method, and our own script averages over energy, so counts and shares are approximate.", "A shell's centre is the mean energy of the middle 80% of its filled states, over all its element's atoms, and its marks are the means around their 10% and 90% points. Its count includes its share of the bonds, so a formally empty shell has one too.", "Energies are from the valence-band top, and states are counted down to −12 eV. A shell may have gaps between its marks, so its centre is a mean and needn't be a level. Weight in a distant band can pull a mark far out, and the centre too.", "The shares of the highest filled and the lowest empty state are means over any states that are degenerate with them. Those within 0.3 eV can differ, since a flatter band nearby can outweigh that state.", "The remaining notes are on the crystal's structure and ground state.", "The gap in r²SCAN+rVV10 is typically 20 to 30% too narrow, by our tests."], "caution": "Some of these results are doubtful; see the notes after them.", "structure": {"cell": {"a": 4.848, "b": 7.224, "c": 8.19, "alpha": 82.64, "beta": 85.77, "gamma": 80.9}, "sites": [["Li", "1a", -0.0006, -0.0024, -0.0063], ["H", "1a", 0.1095, 0.4779, 0.8189], ["H", "1a", 0.3135, 0.5705, 0.3283], ["H", "1a", 0.398, 0.9192, 0.7199], ["H", "1a", 0.5936, 0.0819, 0.2541], ["H", "1a", 0.6771, 0.4158, 0.6412], ["H", "1a", 0.8854, 0.5108, 0.1603], ["H", "1a", 0.985, 0.9802, 0.4895], ["S", "1a", 0.1887, 0.2212, 0.313], ["S", "1a", 0.4583, 0.2591, 0.8271], ["S", "1a", 0.5382, 0.7315, 0.1479], ["S", "1a", 0.7999, 0.7714, 0.6667], ["O", "1a", 0.1015, 0.1377, 0.4783], ["O", "1a", 0.101, 0.1317, 0.1823], ["O", "1a", 0.104, 0.4276, 0.2972], ["O", "1a", 0.2684, 0.4286, 0.8918], ["O", "1a", 0.303, 0.7709, 0.047], ["O", "1a", 0.2971, 0.1089, 0.819], ["O", "1a", 0.4498, 0.6627, 0.328], ["O", "1a", 0.5146, 0.1991, 0.303], ["O", "1a", 0.4766, 0.8006, 0.6712], ["O", "1a", 0.5405, 0.325, 0.6451], ["O", "1a", 0.6974, 0.882, 0.1593], ["O", "1a", 0.6964, 0.2216, 0.9253], ["O", "1a", 0.7311, 0.5636, 0.0832], ["O", "1a", 0.8812, 0.5669, 0.6802], ["O", "1a", 0.8937, 0.8506, 0.4962], ["O", "1a", 0.8929, 0.8652, 0.7918]], "relaxed_in": "r²SCAN+rVV10", "starting_structure": "a calculated one from the Materials Project"}, "values": {"filled_shells": {"H 1s": {"electrons_per_atom": 0.4, "centre_eV": -8.33, "lower_mark_eV": -10.5, "upper_mark_eV": -3.9}, "S 3p": {"electrons_per_atom": 1.3, "centre_eV": -6.44, "lower_mark_eV": -9.1, "upper_mark_eV": -3.4}, "O 2p": {"electrons_per_atom": 4.9, "centre_eV": -3.07, "lower_mark_eV": -7.7, "upper_mark_eV": -0.5}}, "shares_within_0.3_eV_of_the_valence_band_top_percent": {"O 2p": 99, "the rest": 1}, "shares_within_0.3_eV_of_the_conduction_band_bottom_percent": {"H 1s": 28, "O 2p": 10, "the rest": 62}, "shares_of_the_highest_filled_state_percent": {"O 2p": 99, "the rest": 1}, "shares_of_the_lowest_empty_state_percent": {"H 1s": 28, "O 2p": 8, "the rest": 64}}, "ground_state": {"method": "r²SCAN+rVV10", "program": "our DFT code", "energy_above_hull_meV_per_atom": 0, "magnetic_order": "none"}, "notes_on_the_results": {"notes": ["What a shell has below the lowest energy that is counted, as in the 2s bands of N, O and F, is left out, so its count can be short. That limit may run through a band here, so the marks and centres of H 1s may depend on it.", "The rest of the states lies in shells that aren't named, such as most elements' outer s, or in no orbital, as between the atoms. At the conduction-band bottom it is so large that the named shells are a poor description. Most metals' empty p shells aren't projected on, so their neighbours' counts and shares take in part of that weight."]}, "run_times": {"this_property": ["Our DFT code, r²SCAN+rVV10 single point with density of states (28 atoms, 72 k-points, 672-point k-mesh for the density of states): 2.9 min on 16 vCPUs (Intel Xeon)."]}}